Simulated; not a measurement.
{"formula": "BaIn2Sn3", "space_group": "P6/mmm", "property": "Mössbauer parameters", "of": {"nucleus": "119Sn"}, "method": {"name": "r²SCAN", "program": "dft", "known_error": "In our tests its isomer shifts missed 27 measured ones by 0.12 mm/s on average, and its splittings were typically a quarter off, and too large for tin(II)."}, "notes": ["The parameters are for atoms at rest. Velocities are for the γ ray of 23.87 keV. The splitting has the sign of eQVzz, for the excited level's tabulated quadrupole moment Q of −132 mb (Stone, IAEA, INDC(NDS)-0833, 2021).", "The isomer shift is against CaSnO₃ or SnO₂, from the density at the nucleus by a straight line that is fitted to the measured shifts of 27 sites. How well it ranks similar crystals hasn't been tested.", "Spin–orbit coupling is left out, which can move the gradients at and beside In and Sn. In our tests it moved some heavy elements' by next to nothing, and Bi's in Bi₂Se₃ by over half.", "Where the asymmetry is near 1, the signs and Vzz's axis say little.", "The remaining notes are on the crystal's structure and ground state.", "r²SCAN puts grey tin, the reference for Sn, about 0.1 eV per atom too far below white tin, the metal (against the real difference in Mehl et al., arXiv:2010.07168). So a metal's formation energy can be about 0.1 eV too high for each Sn atom, as our fit to measured intermetallics also finds, with a wide scatter. That changes its energy above the hull only where elemental Sn is a competing phase."], "structure": {"cell": {"a": 6.493, "c": 5.164}, "sites": [["Ba", "1a", 0, 0, 0], ["In", "2c", "1/3", "2/3", 0], ["Sn", "3g", 0.5, 0, 0.5]], "relaxed_in": "r²SCAN", "starting_structure": "a calculated one from the Alexandria database"}, "values": {"sites": {"Sn": {"isomer_shift_mm_per_s": 2.67, "quadrupole_splitting_mm_per_s": -0.56, "Vzz_1e21_V_per_m2": 5.91, "asymmetry": 0.93, "Vzz_axis": "at right angles to c"}}}, "ground_state": {"method": "r²SCAN", "program": "dft", "energy_above_hull_meV_per_atom": 173, "magnetic_order": "none"}, "notes_on_the_results": {"notes": ["At Sn, a coarser mesh of k-points changes the quadrupole splitting by 0.10 mm/s.", "By Löwdin's projections, Sn's valence shell holds 1.56 s and 2.46 p electrons, of which the p orbital along the axis of Vzz holds 0.74 electrons, and the two across it 0.86 each on average. These counts move charge from anions to cations, so they compare only between sites with like neighbours, and to about 0.03 electron. In our tests an imbalance of under 0.2 electron followed the gradient poorly. In a few test crystals an s electron was worth about +3.6 mm/s of shift, and a p electron −0.4."]}, "run_times": {"this_property": ["r²SCAN single point with electric field gradients (6 atoms, 2,704 k-points): 16 s on 16 vCPUs (Intel Xeon).", "r²SCAN single point with electric field gradients (6 atoms, 1,300 k-points): 36 s on 4 vCPUs (Intel Xeon).", "r²SCAN single point (6 atoms, 640 k-points): 22 s on 4 vCPUs (Intel Xeon).", "Together these used 8.1 vCPU-minutes."]}}